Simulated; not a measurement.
{"formula": "MnSn2S4", "space_group": "Cmmm", "property": "band gap", "method": {"name": "HSE06, without phonons or spin–orbit coupling", "program": "dft", "known_error": "In our tests HSE06 left no gap in two magnets that are measured to have one of about 1 eV or more."}, "notes": ["The calculation keeps the crystal's symmetry, so it could miss a gap that needs orbitals or charges to order, or atoms to pair.", "The remaining notes are on the crystal's structure and ground state.", "Without a U, r²SCAN can turn an insulating sulfide or selenide with moments into a metal, as r²SCAN did GaV₄S₈ in our tests, though most such metals had no gap in HSE06 either.", "r²SCAN can give a metal moments that are too large, or that the real one lacks, and can choose the wrong order."], "structure": {"cell": {"a": 7.906, "b": 10.501, "c": 3.793}, "sites": [["Mn", "2a", 0, 0, 0], ["Sn", "4f", 0.25, 0.25, 0.5], ["S", "4h", 0.218, 0, 0.5], ["S", "4i", 0, 0.2473, 0]], "relaxed_in": "r²SCAN", "starting_structure": "a calculated one from the Alexandria database"}, "values": {"band_gap_eV": 0.0}, "ground_state": {"method": "r²SCAN", "program": "dft", "energy_above_hull_meV_per_atom": 125, "band_gap_eV": 0.0, "band_gap_with_spin_orbit_eV": 0.0, "magnetic_order": "antiferromagnetic"}, "run_times": {"this_property": ["HSE06 single point with band energies (14 atoms, 48 k-points, bands at 8 k-points, spin-polarised): 42 s on 16 vCPUs (AMD EPYC).", "HSE06 single point with band energies (14 atoms, 48 k-points, bands at 8 k-points, spin-polarised): 38 s on 32 vCPUs (AMD EPYC).", "PBEsol+U single point, 2 runs (14 atoms, 8 k-points, spin-polarised): 7 to 8 s each on 4 vCPUs (AMD EPYC).", "PBEsol+U search for the lowest filling of the orbitals (14 atoms, 8 k-points, spin-polarised, light settings): 11 s on 4 vCPUs (AMD EPYC).", "Together these used 33 vCPU-minutes."]}}